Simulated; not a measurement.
{"formula": "Li8Cu5O10", "space_group": "Cm", "property": "magnetic ordering temperature, exchange couplings and magnons", "method": {"name": "r²SCAN fit to collinear orders' energies, with a classical Monte Carlo", "program": "The DFT code and UppASD 6.0.2", "known_error": "Our tests had too few crystals with such spins to give its error."}, "notes": ["These values belong to the calculated collinear order, which may well not be the real one, and another order would have others.", "The couplings are from the energies of collinear orders, with the relaxed crystal held. 26 runs were made, in cells of up to 46 atoms. The k-meshes have 45 to 108 points.", "The magnons are from linear spin-wave theory without anisotropy.", "This fit gave KCuF₃ five times its measured temperature, so with spins on Cu its temperatures may be far too high.", "The Curie–Weiss temperature is much rougher than an ordering temperature, and can have the wrong sign where couplings compete.", "A coupling's neighbours are the number of such pairs that an atom of its first site has, on average.", "With the same couplings, quantum spins S would have mean-field and Curie–Weiss temperatures (S + 1)/S times as large as these classical ones.", "An element's sites are numbered as they come in the structure.", "The remaining notes are on the crystal's structure and ground state.", "r²SCAN can choose the wrong magnetic order, or give one to a crystal that really has none."], "caution": "Some of these results are doubtful; see the notes after them.", "values": {"neel_temperature_K": 40, "mean_field_temperature_K": 70, "curie_weiss_temperature_K": -48, "model_keeps_the_order": true, "magnon_bandwidth_meV": 46, "fastest_magnon_speed_km_per_s": 18, "slowest_magnon_speed_km_per_s": 3.1, "mean_spins_with_what_they_induce_μB": {"Cu1": 1.0, "Cu3": 1.0}, "chief_couplings": [{"pair": "Cu3–Cu3", "distance_Å": 2.67, "neighbours": 1, "spins": "parallel", "J_meV": 5.09}, {"pair": "Cu3–Cu3", "distance_Å": 5.26, "neighbours": 2, "spins": "opposed", "J_meV": -2.41}, {"pair": "Cu3–Cu3", "distance_Å": 6.67, "neighbours": 2, "spins": "opposed", "J_meV": -0.75}, {"pair": "Cu1–Cu3", "distance_Å": 3.57, "neighbours": 2, "spins": "opposed", "J_meV": -0.4}, {"pair": "Cu1–Cu3", "distance_Å": 5.48, "neighbours": 2, "spins": "opposed", "J_meV": -6.77}, {"pair": "Cu1–Cu3", "distance_Å": 5.75, "neighbours": 2, "spins": "parallel", "J_meV": -0.45}, {"pair": "Cu1–Cu1", "distance_Å": 5.26, "neighbours": 2, "spins": "opposed", "J_meV": -2.37}]}, "structure": {"cell": {"a": 6.606, "b": 13.605, "c": 5.259, "beta": 108.77}, "sites": [["Li", "2a", 0, 0, 0], ["Li", "2a", 0.4243, 0, 0.9548], ["Li", "4b", 0.1107, 0.1192, 0.7404], ["Li", "4b", 0.183, 0.3834, 0.7836], ["Li", "4b", 0.4256, 0.2252, 0.9271], ["Cu", "2a", 0.3192, 0, 0.4045], ["Cu", "4b", 0.2968, 0.1999, 0.3653], ["Cu", "4b", 0.2989, 0.4019, 0.3305], ["O", "2a", 0.7317, 0, 0.055], ["O", "2a", 0.9156, 0, 0.6091], ["O", "4b", 0.229, 0.2898, 0.0928], ["O", "4b", 0.2434, 0.0974, 0.1242], ["O", "4b", 0.3526, 0.3034, 0.601], ["O", "4b", 0.3714, 0.111, 0.6466]], "relaxed_in": "r²SCAN", "starting_structure": "a guess, made by putting other elements into another crystal's structure, and relaxing or resizing it with learned potentials"}, "ground_state": {"method": "r²SCAN", "program": "dft", "energy_above_hull_meV_per_atom": 28, "magnetic_order": "antiferromagnetic"}, "notes_on_the_results": {"notes": ["They are fitted to E = −Σ J e·e over pairs of unit vectors, so a positive J favours parallel spins. There are 16 couplings, out to 7.1 Å, which take in those of longer bonds. Of the couplings, 9 are too small to tell from none, and taken as none. The fit has no separate term for one bond within that reach, at 6.93 Å, so its coupling is either missing or taken in by others. The fit misses the energies by 0.42 meV per spin, where those energies span 15 meV per spin. So large a misfit could hide weak couplings that matter, so the results are rough.", "All of one atom's couplings add up to: Cu1 +18.2, Cu3 +18.1 meV. In such a sum each counts as positive where it favours this order. In the model, parallel spins lie 15 meV per spin above this order, with the structure held.", "In the model this order is stable against every small turn, so no spiral, canting or other order lies lower.", "The remaining notes are on the crystal's structure and ground state.", "Without a U, the gap in r²SCAN of a compound with moments on an open d shell can be several times too narrow."]}, "run_times": {"this_property": ["r²SCAN single point, 26 runs (spin-polarised): from 10 s (23 atoms, 108 k-points) to 1.7 min (46 atoms, 48 k-points) on 16 vCPUs, summing to 13 min.", "UppASD, classical Heisenberg Monte Carlo temperature scan with the model's ground state and spin waves (6 spins and 24 couplings per cell, supercells of some thousands of spins): 23 s on 16 vCPUs (AMD EPYC).", "Together these used 3.5 vCPU-hours."]}}